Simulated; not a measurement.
{"formula": "KAgMoBr6", "space_group": "C2/c", "property": "effective masses", "method": {"name": "r²SCAN+U+rVV10 without spin–orbit coupling or phonons, as the bare bands' conductivity masses, averaged over each edge's carriers at 300 K", "program": "The DFT code and BoltzTraP2 26.3.1"}, "notes": ["A carrier's mass is the harmonic mean over directions.", "The distance to the next band is the least at one k-point, among the states within 0.1 eV of the edge.", "The moments are held in their order, which a real crystal may have lost at 300 K. Another order, even of nearly the same energy, can halve or double a heavy mass.", "Values are capped at 50 mₑ. A heavier mass is only rough, and the interpolation's noise can make it far too light.", "These masses can depend strongly on the U, and with the same U two codes differed by a quarter in one of our tests. Real carriers in such a crystal may hop as small polarons, which are left out.", "The remaining notes are on the crystal's structure and ground state.", "r²SCAN+U+rVV10 can choose the wrong magnetic order, or give one to a crystal that really has none."], "caution": "Some of these results are doubtful; see the notes after them.", "structure": {"cell": {"a": 7.112, "b": 11.626, "c": 14.016, "beta": 92.12}, "sites": [["K", "4a", 0, 0, 0], ["Ag", "4e", 0, 0.3239, 0.25], ["Mo", "4e", 0, 0.6598, 0.25], ["Br", "8f", 0.1287, 0.4911, 0.3614], ["Br", "8f", 0.1595, 0.1961, 0.8672], ["Br", "8f", 0.1936, 0.1666, 0.3481]], "relaxed_in": "r²SCAN+U+rVV10 (U = 2.7 eV on Mo)", "starting_structure": "a calculated one from the Alexandria database"}, "values": {"electron_mass_mₑ": 6.6, "electron_masses_by_direction_mₑ": {"along b": 3.0, "along [101]": 8.7, "at 26° from a": "over 50"}, "electron_density_of_states_mass_mₑ": 6.4, "effective_density_of_conduction_states_at_300_K_per_cm3": 4e+20, "distance_to_the_next_conduction_band_of_its_spin_eV": 0.0, "hole_mass_mₑ": 11, "hole_masses_by_direction_mₑ": {"along b": 8.9, "at 4° from the normal to the bc plane": 10, "at 4° from c": 14}, "hole_density_of_states_mass_mₑ": 9.5, "effective_density_of_valence_states_at_300_K_per_cm3": 7.4e+20, "distance_to_the_next_valence_band_of_its_spin_eV": 0.0}, "ground_state": {"method": "r²SCAN+U+rVV10", "program": "dft", "energy_above_hull_meV_per_atom": 59, "magnetic_order": "antiferromagnetic"}, "notes_on_the_results": {"notes": ["Electrons: 3.01 mₑ along b, 8.67 along [101] and 100 at 26° from a, with a harmonic mean of 6.57. Their density-of-states mass, with all bands and valleys, is 6.38 mₑ. At the edge's own wavevector, the next band of its spin lies 0.07 eV higher. Among the states within 0.1 eV of the edge, that vertical distance falls to zero.", "The gap of these bands, 0.34 eV, is well under HSE06's, 0.62, so their edges may be other states than the real ones, or have other shapes.", "The magnetic cell is twice as large as the crystal's primitive cell. That folds the bands, so the next band can be the same one, brought from another wavevector.", "The remaining notes are on the crystal's structure and ground state.", "The crystal's relaxation began in space group P-31c with 18 atoms in the primitive cell, and didn't keep that symmetry.", "Against the structure on which the magnetic orders were first compared, the lowest one's relaxation strains the crystal by up to 3.9% and shifts atoms by up to 0.24 Å.", "The gap in r²SCAN+U+rVV10 may be too narrow, but a U on Mo or W can also open a gap in a crystal that is really a metal."], "on_the_method": {"known_error": "We have no test on magnets or on bands as narrow as its electrons' and holes', whose masses depend strongly on the functional and the U, and whose real carriers often hop as small polarons."}}, "run_times": {"this_property": ["r²SCAN+U+rVV10 single point with band energies, 8 runs (36 atoms, 96 k-points, spin-polarised): from 2.0 min (bands at 14 k-points) to 7.0 min (bands at 160 k-points) on 16 vCPUs (Intel Xeon), summing to 35 min.", "BoltzTraP2, band interpolation and Boltzmann transport (36 atoms, 28 bands, 147 irreducible k-points): 4 s on 4 vCPUs (AMD EPYC).", "Together these used 9.3 vCPU-hours."]}}